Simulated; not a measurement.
{"formula": "MgZn3Se4", "space_group": "I-42m", "property": "point defect", "of": {"defect": "Ni on Mg's site"}, "method": {"name": "HSE06 supercell at one k-point, with the atoms held where r²SCAN left them after a search in PBEsol, and corrected for its size", "program": "VASP 6.6.1, with our DFT code for the band gap and the permittivities, and pydefect 0.10.1 for the correction", "known_error": "Twelve levels of V to Ni in five semiconductors, none an oxide or halide, lay 0.2 eV too near the valence band on average and up to 0.75."}, "notes": ["Where Ni has a partly filled d or f shell, its levels are less sure, since its structures and spins are r²SCAN's, and a hybrid too can misplace such a shell.", "An electron that might trap itself beside it wasn't sought. Only the nearest neighbours are listed, so longer bonds may be left out.", "The remaining notes are on the crystal's structure and ground state.", "The gap in r²SCAN is typically 20 to 30% too narrow, by our tests."], "caution": "Some of these results are doubtful; see the notes after them.", "structure": {"cell": {"a": 5.739, "c": 11.464}, "sites": [["Mg", "2a", 0, 0, 0], ["Zn", "2b", 0, 0, 0.5], ["Zn", "4d", 0, 0.5, 0.25], ["Se", "8i", 0.2422, 0.2422, 0.3718]], "relaxed_in": "r²SCAN", "starting_structure": "a calculated one from the Alexandria database"}, "values": {"host_band_gap_eV": 2.68, "stable_charges": [0, -1], "transition_levels": [{"charges": "0/-1", "above_valence_band_eV": 2.05, "below_conduction_band_eV": 0.63}]}, "ground_state": {"method": "r²SCAN", "program": "our DFT code", "energy_above_hull_meV_per_atom": 11, "magnetic_order": "none"}, "notes_on_the_results": {"notes": ["Charges from +4 to −2 were calculated, in a supercell of 48 atoms whose images lie 10.7 Å apart. There, at one mean-value k-point, away from Γ, VASP relaxed 30 defect structures with PBEsol, and then, with r²SCAN, the best at each charge that the defect held. A relaxation stops, often at its first step in the second functional, once it is predicted to gain under 4 meV more in the first or 8 meV in the second, and that gain is counted. One that runs out of steps may have up to 50 meV left. The size correction (after Kumagai and Oba) uses a static permittivity of 8.7.", "VASP then ran HSE06 on three of the defect's structures and on the perfect cell, with the atoms held. Those are the states that were stable in r²SCAN or might become so, and the hybrid hasn't tested any other charge. The valence-band top is the perfect cell's highest level, moved by r²SCAN's step from its k-point to the true top, and the gap of 2.7 eV is HSE06's by our DFT code.", "As the Fermi level rises through the gap, the defect's charge goes from 0 to −1. (0/−1) lies 2.05 eV above the valence-band top and 0.63 eV below the conduction-band bottom. No positive state was found to be stable in the gap (though the crossing (+1/0) lies only 0.04 eV inside the valence band).", "Counting from the valence-band top, the study from r²SCAN's energies, in the same gap, has (+1/0) at 0.42 eV; (0/−1) at 2.07 eV.", "At a charge of 0, with two unpaired electrons and 87% of the atoms' spin on one Ni, it has 4 Se at 2.44 Å, where Mg had 4 Se at 2.56 Å. At a charge of −1, with one unpaired electron and 96% of the atoms' spin on one Ni, it has 4 Se at 2.42 Å, where Mg had 4 Se at 2.56 Å.", "HSE06 often makes so wide a gap too narrow, by a few tenths of an eV or, in the widest, by over 2 eV, so levels may lie further from one edge or both than is given, and one just inside the true gap may be missed."]}, "run_times": {"this_property": ["Our DFT code, r²SCAN single point (8 atoms, 75 k-points): 8 s on 4 vCPUs (Intel Xeon 6975P-C).", "Our DFT code, HSE06 single point with band energies (8 atoms, 75 k-points, bands at 1 k-point): 45 s on 16 vCPUs (Intel Xeon).", "Our DFT code, r²SCAN single point with band energies (8 atoms, 5×5×5 k-mesh, bands at 4 k-points): 6 s on 4 vCPUs (Intel Xeon 6975P-C).", "Our DFT code, r²SCAN DFPT Γ-point phonons, permittivity and Born charges with their ground state (8 atoms, 75 k-points, further k-points of its own for the field's response): 2.3 min on 4 vCPUs (Intel Xeon Platinum 8488C).", "pydefect, finite-size charge corrections, 36 runs: 2 to 3 s each on 4 vCPUs, summing to 74 s.", "Its runs, timed or not, include those on the perfect crystal, and the semilocal search for the defect's structures."]}}